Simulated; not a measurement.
{"formula": "Ba2SnS4", "space_group": "Ama2", "property": "band gap", "method": {"name": "HSE06, without phonons or spin–orbit coupling, but for the values that name the coupling", "program": "dft", "known_error": "In our tests on 150 semiconductors to which it gave 1 to 4 eV, HSE06 missed the measured gap by 0.3 eV on average, and was up to about 1 eV too narrow in ionic ones."}, "notes": ["The change that spin–orbit coupling makes to the gap is from HSE06 made self-consistent with it."], "caution": "The crystal's structure or ground state is in some doubt; see the notes after the results.", "values": {"band_gap_eV": 3.56, "gap_type": "direct", "valence_top_at": "Γ", "conduction_bottom_at": "Γ", "least_direct_gap_eV": 3.56, "band_gap_with_spin_orbit_eV": 3.53, "least_direct_gap_with_spin_orbit_eV": 3.53}, "structure": {"cell": {"a": 10.34, "b": 10.694, "c": 7.582}, "sites": [["Ba", "4a", 0, 0, 0], ["Ba", "4b", 0.25, 0.1885, 0.4589], ["Sn", "4b", 0.25, 0.2795, 0.9715], ["S", "4b", 0.25, 0.0791, 0.8226], ["S", "4b", 0.25, 0.4335, 0.7413], ["S", "8c", 0.0591, 0.2819, 0.1529]], "relaxed_in": "r²SCAN+rVV10", "starting_structure": "a calculated one from the Open Quantum Materials Database"}, "ground_state": {"method": "r²SCAN+rVV10", "program": "dft", "energy_above_hull_meV_per_atom": 13, "band_gap_eV": 2.96, "band_gap_with_spin_orbit_eV": 2.94, "magnetic_order": "none"}, "notes_on_the_results": {"notes": ["The remaining notes are on the crystal's structure and ground state.", "The crystal lies 13 meV per atom above another structure of this formula, one from the Materials Project in space group P2_1/c."]}, "run_times": {"this_property": ["HSE06 single point, 2 runs (14 atoms): 12 s (16 k-points) and 16 s (32 k-points) on 16 vCPUs (AMD EPYC).", "HSE06+SOC single point (14 atoms, 16 k-points): 73 s on 16 vCPUs (AMD EPYC).", "Together these used 27 vCPU-minutes."]}}